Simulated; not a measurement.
{"fragment": "O", "formula": "O", "face": "Rh(100)", "about": "Part of a network of reactions for the thermal atomic layer deposition of Rh on itself. The slab was cut from the crystal at rev-vdW-DF2's lattice (a = 3.811 Å), and is 7.6 Å thick, with its lowest 60% of atoms held. In rev-vdW-DF2 its surface energy is 14% above that of the lowest face that was tried, (111). In rev-vdW-DF2's tests of this slab with Cl, CO and an adatom, a finer k-mesh than the energies' moved an energy of adsorption by up to 0.01 eV (0.6%), a wider cell (where the site was the same) by 0.007 eV (0.4%), and more held layers by 0.02 eV (1.1%), where the percentages are of those energies' mean size.", "method": "Plane-wave PAW DFT. rev-vdW-DF2 made the structures and vibrations, from starts that learned potentials proposed, and r²SCAN+rVV10, optB88-vdW and RPBE are single points on those structures. optB88-vdW is close kin to rev-vdW-DF2, so their agreement shows little, and RPBE has no dispersion, so it binds large fragments too weakly. A star marks what is adsorbed. Each fragment is alone in its cell on a clean face, where a film that grows is crowded and rough. Energies are electronic, with no zero-point energy unless they say so. The slab is Rh80, with its lowest 48 atoms held, in a cell of 1.16 nm² by 22.5 Å, with a dipole correction. Its k-mesh is 2×2 shifted for structures and 3×3 for energies, which are extrapolated from a Gaussian smearing of 0.2 eV. Each energy had a search for lower electronic states. rev-vdW-DF2's also tested for a magnet, and the other methods have spin only where it found one. Free molecules and solids were relaxed in rev-vdW-DF2 too, in cells and meshes of their own, and each method has one cutoff for them and the slab. Atoms count as bonded within 1.22 times the sum of their covalent radii plus 0.1 Å, and hollows of different stacking aren't told apart. Wavenumbers are with the slab held still, so by the reduced mass the stretch of a bond to one of its atoms is too low, by up to about half where that atom is much the lighter.", "search": "The learned potential PET-MAD relaxed 32 starts, which were made by docking it at random sites. Another learned potential relaxed 48 more starts. DFT relaxed 2 of the proposed structures.", "known_errors": ["Against 9 binding energies of H, O and small molecules on Ru, Rh and Ir, derived from measurements, the mean absolute error was 0.33 eV (29% of the mean size) in rev-vdW-DF2, 0.49 (43%) in r²SCAN+rVV10, 0.33 (29%) in optB88-vdW and 0.29 (25%) in RPBE. In rev-vdW-DF2, all of them were too strong. RPBE's error is mostly that of NH₃ and two alkanes, which it binds too weakly or not at all. In rev-vdW-DF2, 7 differences between them of over 0.2 eV (0.61 on average) were 25% off, and 100% had the right sign. So rev-vdW-DF2 missed our pass mark (0.2 eV and 25%, with differences under 50% off and 85% right in sign). Trends between faces are barely tested. No measured case had a halogen, a precursor or a large ligand, or was on Mo or a compound.", "A random 75 early fragments were searched again, about three times as hard and from another seed. In rev-vdW-DF2 that found a state over 0.1 eV lower (3% of a mean formation energy) in 6 of them, by at most 0.8 eV. The larger ones among them had had about 50 to 65 starts on PET-MAD, where later ones have 112."], "formation_energy_eV": {"reaction": "H2O(g) → O* + H2(g)", "rev-vdW-DF2": 0.24, "r²SCAN+rVV10": 0.17, "optB88-vdW": 0.19, "RPBE": 0.68, "range": "0.51 eV, 159% of their mean size (0.07 eV without RPBE)", "signs": "agree"}, "in_rev-vdW-DF2": {"bonded": "O to 4 Rh", "bonds_to_the_slab_Å": {"O1–Rh(s)": [2.13, 2.13, 2.13, 2.14]}, "bader_charge_e": -0.81, "work_function_eV": {"clean": 5.37, "with_it": 5.44}, "d_band_centre_of_the_bonded_atoms_when_clean_eV": -1.69, "largest_move_of_a_slab_atom_Å": 0.05, "wavenumbers_cm-1": "192 193 381", "poses_and_their_eV_above_it_on_the_structures_mesh": [["O to 4 Rh", 0.0], ["O to 2 Rh", 0.18]], "structure_Å": "O1 0.00 0.00 1.02; Rh(s) -1.34 -1.34 0.04; Rh(s) -1.34 1.34 0.04; Rh(s) 1.34 -1.34 0.04; Rh(s) 1.34 1.34 0.04"}, "run_times": ["a search for a fragment's poses with the learned potential PET-MAD (81 atoms): 60 s on 16 vCPUs (Intel Xeon).", "relaxations with a learned potential, and not DFT (81 atoms): 2 s on one shared H100.", "rev-vdW-DF2 relaxation of a slab, 3 runs (80 to 81 atoms): 67 to 92 s each on 16 vCPUs (AMD EPYC, Intel Xeon).", "rev-vdW-DF2 single point on a slab, with a search for lower electronic states, 3 runs (80 to 81 atoms): 26 to 531 s each on 16 vCPUs (AMD EPYC, Intel Xeon).", "r²SCAN+rVV10 single point on a slab, with a search for lower electronic states, 2 runs (80 to 81 atoms): 276 to 309 s each on 16 vCPUs (AMD EPYC, Intel Xeon).", "optB88-vdW single point on a slab, with a search for lower electronic states, 2 runs (80 to 81 atoms): 57 to 98 s each on 16 vCPUs (AMD EPYC, Intel Xeon).", "RPBE single point on a slab, with a search for lower electronic states, 2 runs (80 to 81 atoms): 41 to 43 s each on 16 vCPUs (AMD EPYC, Intel Xeon).", "rev-vdW-DF2 force constants of an adsorbate by finite differences in the DFT code (81 atoms): 312 s on 16 vCPUs (Intel Xeon)."]}